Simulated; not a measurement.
{"formula": "C16H20N2OS", "space_group": "P-1", "property": "orbital make-up of the electronic states", "method": {"name": "r²SCAN+rVV10, with Löwdin's projections of the states", "program": "our DFT code", "known_error": "In our tests on 61 crystals, our DFT code and VASP agreed within 0.05 eV on a centre and 1 point on a share nine times in ten, but another choice of orbitals often changes a share by 10 to 60% of itself, and typically moves a centre by 0.1 eV, or by 0.3 for an early metal's d and 0.7 for a metal's p."}, "notes": ["Our DFT code projects the states on free atoms' orbitals, made orthogonal by Löwdin's method, and our own script averages over energy, so counts and shares are approximate.", "A shell's centre is the mean energy of the middle 80% of its filled states, over all its element's atoms, and its marks are the means around their 10% and 90% points. Its count includes its share of the bonds, so a formally empty shell has one too.", "Energies are from the valence-band top, and states are counted down to −12 eV. A shell may have gaps between its marks, so its centre is a mean and needn't be a level. Weight in a distant band can pull a mark far out, and the centre too.", "The shares of the highest filled and the lowest empty state are means over any states that are degenerate with them. Those within 0.3 eV can differ, since a flatter band nearby can outweigh that state.", "The rest of the states lies in shells that aren't named, such as most elements' outer s, or in no orbital, as between the atoms.", "The remaining notes are on the crystal's structure and ground state.", "In a crystal of molecules, the gap in r²SCAN+rVV10 was typically 35 to 45% narrower than by G₀W₀ in our tests."], "caution": "Some of these results are doubtful; see the notes after them.", "structure": {"cell": {"a": 6.808, "b": 8.374, "c": 14.2, "alpha": 92.33, "beta": 90.45, "gamma": 114.7}, "sites": [["C", "2i", -0.0071, 0.1137, 0.3706], ["C", "2i", 0.0317, 0.1568, 0.1062], ["C", "2i", 0.0645, 0.8989, 0.7244], ["C", "2i", 0.0953, 0.1653, 0.2087], ["C", "2i", 0.0873, 0.7312, 0.9121], ["C", "2i", 0.099, 0.7192, 0.4053], ["C", "2i", 0.1117, 0.4728, 0.8773], ["C", "2i", 0.2054, 0.6594, 0.3259], ["C", "2i", 0.2202, 0.7603, 0.2371], ["C", "2i", 0.2092, 0.1889, 0.3997], ["C", "2i", 0.2643, 0.789, 0.9725], ["C", "2i", 0.3115, 0.2385, 0.2388], ["C", "2i", 0.3719, 0.2504, 0.3338], ["C", "2i", 0.3725, 0.6791, 0.9879], ["C", "2i", 0.3945, 0.6735, 0.6352], ["C", "2i", 0.4338, 0.6872, 0.3559], ["H", "2i", 0.0584, 0.2874, 0.617], ["H", "2i", 0.0707, 0.9789, 0.9178], ["H", "2i", 0.1313, 0.9359, 0.5774], ["H", "2i", 0.0759, 0.6388, 0.4664], ["H", "2i", 0.1115, 0.5192, 0.308], ["H", "2i", 0.1763, 0.202, 0.0632], ["H", "2i", 0.2008, 0.8561, 0.4276], ["H", "2i", 0.2336, 0.9585, 0.7471], ["H", "2i", 0.2522, 0.1985, 0.4742], ["H", "2i", 0.3113, 0.727, 0.1829], ["H", "2i", 0.2991, 0.9025, 0.2535], ["H", "2i", 0.3228, 0.9167, 1.0092], ["H", "2i", 0.3613, 0.4339, 0.9438], ["H", "2i", 0.2874, 0.6325, 0.6948], ["H", "2i", 0.3545, 0.5591, 0.5866], ["H", "2i", 0.4367, 0.2881, 0.187], ["H", "2i", 0.3567, 0.7692, 0.5978], ["H", "2i", 0.4288, 0.6118, 0.4175], ["H", "2i", 0.5139, 0.6461, 0.2997], ["H", "2i", 0.4672, 0.1735, 0.6252], ["O", "2i", 0.4671, 0.2851, 0.9583], ["N", "2i", 0.0075, 0.571, 0.8653], ["N", "2i", 0.2882, 0.5204, 0.9355], ["S", "2i", 0.0362, 0.2694, 0.8169]], "relaxed_in": "r²SCAN+rVV10", "starting_structure": "a measured one from the Crystallography Open Database"}, "values": {"filled_shells": {"C 2p": {"electrons_per_atom": 2.8, "centre_eV": -4.59, "lower_mark_eV": -8.5, "upper_mark_eV": -1.3}, "H 1s": {"electrons_per_atom": 0.7, "centre_eV": -4.91, "lower_mark_eV": -8.9, "upper_mark_eV": -2.5}, "O 2p": {"electrons_per_atom": 4.7, "centre_eV": -3.21, "lower_mark_eV": -6.8, "upper_mark_eV": -0.9}, "N 2p": {"electrons_per_atom": 3.6, "centre_eV": -4.79, "lower_mark_eV": -10.0, "upper_mark_eV": -1.0}, "S 3p": {"electrons_per_atom": 3.8, "centre_eV": -2.6, "lower_mark_eV": -6.2, "upper_mark_eV": -0.2}}, "shares_within_0.3_eV_of_the_valence_band_top_percent": {"S 3p": 48, "C 2p": 29, "N 2p": 12, "O 2p": 8, "H 1s": 2, "the rest": 1}, "shares_within_0.3_eV_of_the_conduction_band_bottom_percent": {"C 2p": 69, "N 2p": 13, "S 3p": 5, "O 2p": 4, "H 1s": 3, "the rest": 7}, "shares_of_the_highest_filled_state_percent": {"S 3p": 46, "C 2p": 30, "N 2p": 12, "O 2p": 9, "H 1s": 2, "the rest": 1}, "shares_of_the_lowest_empty_state_percent": {"C 2p": 70, "N 2p": 13, "S 3p": 5, "O 2p": 4, "H 1s": 2, "the rest": 8}}, "ground_state": {"method": "r²SCAN+rVV10", "program": "our DFT code", "energy_above_hull_meV_per_atom": 131, "magnetic_order": "none"}, "notes_on_the_results": {"notes": ["What a shell has below the lowest energy that is counted, as in the 2s bands of N, O and F, is left out, so its count can be short. That limit may run through a band here, so the marks and centres of N 2p may depend on it.", "The remaining notes are on the crystal's structure and ground state.", "Its volume ends 8% smaller and its cell's a ends 6% shorter than in the measured structure from which it began. The calculation leaves out thermal and zero-point expansion."]}, "run_times": {"this_property": ["Our DFT code, r²SCAN+rVV10 single point with density of states (80 atoms, 48 k-points, 288-point k-mesh for the density of states): 3.2 min on 16 vCPUs (AMD EPYC)."]}}